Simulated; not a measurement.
{"formula": "Ba5Nb2O9(O2)", "space_group": "C2/c", "property": "Seebeck coefficient against doping and temperature", "of": {"carriers": "electrons"}, "method": {"name": "Boltzmann equation at a constant relaxation time, on r²SCAN's bands with spin–orbit coupling", "program": "The DFT code and BoltzTraP2 26.3.1", "known_error": "In our only tests with gaps over 1 eV in r²SCAN, on three oxides and TiCoSb, whose gaps reach 2.2 eV, it fell short of all 14 measured coefficients, typically by a third. Our checks add no k-points between the lines that a note describes, so a value can occasionally be off by several times what they show, above all where many bands cross near an edge, as in a supercell."}, "notes": ["Each mass is that of one parabolic band with as many electrons and the same conductivity or Seebeck coefficient.", "The values without an axis are for grains of all orientations side by side. In so low a symmetry the axes are the conductivity's principal ones, which are found anew at each doping and temperature.", "While one sign of carrier conducts, the coefficient depends on how the relaxation time changes with energy, and not on its length. The second set of values has scattering in proportion to the density of states, which in doped crystals missed measurements by more, nearly always falling short, and sometimes had the wrong sign.", "The highest power factor is sought among the dopings of 10¹⁷ to 10²¹ per cm³ that give the coefficient the carriers' own sign, and leave the Fermi level within 0.5 eV of the gap.", "Doping only moves the Fermi level in the static crystal's bands, which is crude at 10²¹ per cm³. Phonon drag and polarons are left out, and whether the crystal can be so doped or so heated isn't calculated.", "The remaining notes are on the crystal's structure and ground state.", "In a wide-gap oxide of Ti, V, Nb, Ta, Mo or W, the gap in r²SCAN is typically 0 to 15% below the measured edge of absorption, by our tests."], "values": {"net_doping_per_cm3": [1e+18, 1e+19, 1e+20, 1e+21], "seebeck_coefficient_microvolt_per_K": {"300 K": [-606, -407, -211, -63], "600 K": [-681, -483, -286, -109], "900 K": [-727, -528, -331, -143]}, "seebeck_coefficient_with_scattering_by_density_of_states_microvolt_per_K": {"300 K": [-579, -381, -185, -24], "600 K": [-641, -442, -245, -58], "900 K": [-681, -482, -284, -91]}, "seebeck_coefficient_by_axis_microvolt_per_K": {"best conducting": {"300 K": [-592, -394, -196, -62], "600 K": [-666, -467, -271, -100], "900 K": [-712, -513, -316, -129]}, "second": {"300 K": [-612, -414, -219, -55], "600 K": [-684, -485, -288, -105], "900 K": [-730, -531, -334, -147]}, "third": {"300 K": [-642, -444, -246, -74], "600 K": [-714, -515, -317, -128], "900 K": [-753, -555, -356, -162]}}, "conductivity_over_relaxation_time_1e18_per_ohm_m_s": {"300 K": [0.013, 0.13, 1.3, 9.7], "600 K": [0.011, 0.11, 1.0, 8.5], "900 K": [0.0085, 0.085, 0.84, 7.0]}, "conductivity_over_relaxation_time_by_axis_1e18_per_ohm_m_s": {"best conducting": {"300 K": [0.022, 0.22, 2.1, 13], "600 K": [0.016, 0.16, 1.6, 12], "900 K": [0.012, 0.12, 1.2, 9.3]}, "second": {"300 K": [0.01, 0.1, 1.0, 8.6], "600 K": [0.0089, 0.089, 0.87, 7.2], "900 K": [0.0072, 0.071, 0.7, 5.9]}, "third": {"300 K": [0.0062, 0.063, 0.66, 7.5], "600 K": [0.0069, 0.069, 0.69, 6.8], "900 K": [0.0063, 0.063, 0.63, 5.8]}}, "fermi_level_above_the_conduction_band_bottom_eV": {"300 K": [-0.13, -0.07, 0.0, 0.13], "600 K": [-0.3, -0.18, -0.06, 0.11], "900 K": [-0.5, -0.32, -0.14, 0.07]}, "conductivity_mass_in_electron_masses": {"300 K": [2.2, 2.2, 2.2, 2.9], "600 K": [2.6, 2.6, 2.7, 3.3], "900 K": [3.3, 3.3, 3.4, 4.0]}, "seebeck_mass_in_electron_masses": {"300 K": [2.4, 2.4, 2.3, 2.2], "600 K": [2.1, 2.1, 2.1, 2.0], "900 K": [2.0, 2.0, 2.0, 1.9]}, "highest_power_factor_over_relaxation_time_1e10_W_per_m_K2_s": {"300 K": 5.9, "600 K": 12, "900 K": 15}, "doping_at_that_power_factor_per_cm3": {"300 K": 2e+20, "600 K": 4e+20, "900 K": 6e+20}, "seebeck_coefficient_at_that_power_factor_microvolt_per_K": {"300 K": -170, "600 K": -168, "900 K": -179}, "gap_of_these_bands_eV": 3.15}, "structure": {"cell": {"a": 6.077, "b": 10.46, "c": 18.371, "beta": 91.43}, "sites": [["Ba", "4e", 0, 0.163, 0.25], ["Ba", "8f", 0.0027, 0.4992, 0.3608], ["Ba", "8f", 0.0112, 0.1641, 0.4774], ["Nb", "8f", 0.0063, 0.1672, 0.6699], ["O", "4e", 0, 0.6853, 0.25], ["O", "8f", 0.027, 0.0064, 0.6235], ["O", "8f", 0.1056, 0.4635, 0.5009], ["O", "8f", 0.208, 0.2436, 0.8928], ["O", "8f", 0.2201, 0.0964, 0.7572], ["O", "8f", 0.2413, 0.2563, 0.3722]], "relaxed_in": "r²SCAN", "starting_structure": "a calculated one from the Alexandria database"}, "ground_state": {"method": "r²SCAN", "program": "dft", "energy_above_hull_meV_per_atom": 0, "magnetic_order": "none"}, "notes_on_the_results": {"notes": ["The bands have a gap of 3.15 eV, against a gap of 3.16 eV without spin–orbit coupling.", "The sums count the calculated bands' states within 1.2 eV of the band edges, with BoltzTraP2's limit on the Fermi function's argument (fd._FD_XMAX) set to 60. For the second set, our script finds the mean squared velocity at each energy in bins of 0.005 meV, on up to eight randomly shifted k-meshes.", "BoltzTraP2 interpolated the bands from 931 k-points that symmetry leaves distinct, and misses further points near the edges by about 1 meV. The crystal's lattice planes lie up to 18.4 Å apart, so each k-point near a band edge was put on a line of 16 across the zone, at right angles to those planes. As a check, the sums were repeated with lines of half as many, and with a Fourier series that is smoother from one line to the next, each time with other random shifts. That changes the given tables of Seebeck coefficients and conductivities by 4% or less, with a coefficient's size taken as at least 86 μV/K and at most 500."]}, "run_times": {"this_property": ["r²SCAN+SOC single point with band energies, 3 runs (36 atoms, 24 k-points): from 56 s (bands at 32 k-points) to 1.9 min (bands at 23 k-points) on 16 vCPUs, summing to 4.5 min.", "r²SCAN+SOC single point with band energies, 7 runs (36 atoms, 24 k-points): from 2.0 min (bands at 120 k-points) to 14 min (bands at 119 k-points) on 16 vCPUs (Intel Xeon), summing to 44 min.", "BoltzTraP2, band interpolation and Boltzmann transport, 3 runs (36 atoms, 25 bands): from 28 s (471 irreducible k-points) to 95 s (931 irreducible k-points) on 4 vCPUs (AMD EPYC), summing to 3.5 min.", "Together these used 13 vCPU-hours."]}}